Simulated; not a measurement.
{"film": "amorphous InGaZnO₄ of low density (5.53 g/cm³)", "defect": "an oxygen vacancy", "method": "Plane-wave PAW DFT in VASP 6.6.1, with the potentials In_d, Ga_d_GW, Zn, O and H, at 450 eV, in a periodic amorphous cell of about 72 metal atoms, made self-consistent at the one k-point (¼, ¼, ¼). Each run begins with a rough one in PBEsol, which in a charged cell gives a BRMIX warning, as it starts from neutral atoms. Every run is a single point at a structure that r²SCAN relaxed in our DFT code, in a cell that a learned potential had quenched. A defect's structure is a minimum from a search about one site. It needn't be the lowest there, nor its charge the stable one. The cell has one defect for about 100 O, and a uniform background cancels any charge. Its O are matched to the perfect film's by the least movement, which also names any vacant site, and a distance from the defect is from the nearest of that site and its H. r²SCAN and LAK are meta-GGAs, and HSE06 is a screened hybrid. A shift is a core electron's binding energy, as XPS sees it, less its element's mean in the perfect cell. An initial-state shift has no hole, and is that of the depth of r²SCAN's 1s level, for the metals too. A shift with the hole comes from the cost in total energy of taking an electron from one atom's O 1s, In 3d, Ga 2p or Zn 2p shell and out of the cell, while the valence electrons relax, without spin, and the atoms and the other core electrons are held. That cost less the 1s level's depth is set against its mean over eight O, or two atoms of that metal, drawn at random from the perfect cell, and the difference is added to the initial-state shift. A defect's cell is aligned with the perfect one on the levels of the half of the atoms that lie furthest from the defect. The atoms described are any hydroxyl's O, the nearest metal to any H on metal and, where electrons are trapped, the nearby metal or pair of metals whose spheres gain most s electrons in r²SCAN. Beside an H, those must also match the metals that hold the electrons in our DFT code. If that leaves no O or no metal, the most changed one is added, which is that within 4 Å whose 1s level the defect moves most, up or down. In, Ga and Zn count as bonded to O within 2.65, 2.35 and 2.5 Å, and to H within 2.45, 2.2 and 2.25, and H to O within 1.3.", "film's_making": "The film is modelled by 8 cubic, periodic and stoichiometric cells of 168 atoms, with no surface and no hydrogen of their own. A learned potential cooled each from a melt, at 10 K/ps from 1,900 to 700 K, in a swollen box that it then released, which left it less dense, with wider voids. r²SCAN relaxed the cells to zero pressure, though a cube keeps a shear stress of about 1 GPa, and aged them: it put a vacancy (neutral, and +2) or a proton at each O, or a hydride beside each metal atom, relaxed, undid that and relaxed again, and kept any form that was over 0.04 eV lower with no O–O or metal–metal bond. A wider search can still find lower ones. A sputtered or ALD film isn't made so, and its structure may differ.", "known_errors": "An initial-state shift can have the wrong sign beside a defect: in our first 450 or so defects, r²SCAN's hole added 0.4 to 1.0 eV at a hydroxyl, and took 0.3 to 1.0 eV from a metal with trapped electrons, 0.2 ± 0.1 from a hydride's metal and 0.1 ± 0.2 from an O beside a vacancy. Beside a charged defect that was alone, with no free carriers, the shifts would be roughly 0.2 eV higher for each positive charge and lower for each negative one, which can be 100% of them, and that isn't added. The few drawn atoms leave the zero of the shifts with a hole unsure by about 0.04 eV, or 8% of a shift of 0.5 eV. In five defects' cells, a cutoff of 600 eV or four k-points moved r²SCAN's shifts by at most 0.01 eV, or 2% of their mean size. Between gases, such shifts were within about 5% of those of PySCF with all electrons, though each metal had only two or three gases. No larger cell was tried, and no second code has repeated a film.", "lab_check": "Against hydroxyls' measured O 1s shifts in eight crystalline hydroxides and oxyhydroxides, r²SCAN's were 14% (0.16 eV) off on average, mostly too small, which passes our bar of 25%. LAK's and HSE06's were 12% off. In amorphous InGaZnO₄, ZnGa₂O₄ and ZnAl₂O₄, seven separations of O 1s from a metal's line, less the same in that metal's own oxide, were 92% (0.23 eV) off in r²SCAN, which misses that bar, though the sources themselves scatter by 0.1 to 0.3 eV. The shifts of metal–metal bonds in GaSe and InSe had the right sign and were 33% too small, but are too few for a test. No shift at a vacancy or a hydride was checked.", "series": "XPS shifts: oxygen vacancies in amorphous InGaZnO₄ of low density (5.53 g/cm³)", "cell": {"name": "cell 7, site 136", "atoms_with_no_defect": "In24 Ga24 Zn24 O96", "side_Å": 13.14, "film's_density_g/cm³": 5.53}, "charge": "+2", "metals_about_the_vacant_site_in_the_perfect_film": "InGaZn", "atoms_within_4_Å_of_the_defect_or_described_below,_by_their_numbers_in_this_cell,_xyz_in_Å": "the vacant site: 0.00 0.00 0.00; O 130: -0.45 -1.56 -0.01; Zn 57: 0.26 1.23 2.01; In 4: -2.16 -0.77 -0.93; O 156: 0.19 2.46 -0.58; Ga 31: 1.45 1.59 -1.69; O 109: 0.73 0.28 -2.76; O 154: -1.12 0.22 2.69; Zn 62: -1.17 -1.78 2.10; O 99: -2.84 1.21 -0.32; O 162: 2.11 0.43 2.23; In 16: 0.89 -2.97 -0.60; O 152: 2.95 1.04 -0.90; O 83: -2.86 -1.40 1.11; Zn 67: -1.79 2.83 -0.79; Zn 54: 3.44 0.21 0.78; O 102: 1.12 2.93 2.13; O 108: 0.58 -2.28 2.98; In 6: -3.21 0.53 2.01; O 128: 2.02 -2.44 -2.21; Ga 32: 1.09 3.75 0.41", "atoms": [{"line": "O 1s of atom 156", "is": "the most changed O within 4 Å", "neighbours_(and_how_many_O_each_metal_has)": "Ga at 1.85 Å (4 O), Ga at 1.89 Å (4 O), Zn at 2.03 Å (4 O)", "from_the_defect_Å": 2.53, "in_the_perfect_film": "Ga at 1.82 Å (4 O), Ga at 1.89 Å (4 O), Zn at 1.97 Å (4 O)", "moved_from_there_Å": 0.36, "initial-state_shift_in_r²SCAN_eV": 1.2, "of_which_the_change_from_the_perfect_film_eV": 0.67, "shift_with_the_hole_eV": {"r²SCAN": 1.33, "LAK": 1.35, "HSE06": 1.38}}, {"line": "Zn 2p of atom 57", "is": "the most changed metal within 4 Å", "neighbours": "O at 1.84, 1.90 and 2.02 Å; nearest metal Zn at 2.88 Å", "from_the_defect_Å": 2.37, "in_the_perfect_film": "O at 1.93, 1.96, 2.00 and 2.07 Å; nearest metal Zn at 3.00 Å", "moved_from_there_Å": 0.43, "initial-state_shift_in_r²SCAN_eV": 1.26, "of_which_the_change_from_the_perfect_film_eV": 0.97, "shift_with_the_hole_eV": {"r²SCAN": 1.13, "LAK": 1.14, "HSE06": 1.19}}], "other_atoms_within_4_Å": {"columns": "the atom (and its neighbours), its distance from the defect in Å, its initial-state shift in r²SCAN, and the change in that from the perfect film, in eV", "rows": ["O 130 (In2Zn, was In3) 1.62 0.10 0.17", "In 4 (5 O) 2.48 0.47 0.41", "Ga 31 (4 O) 2.73 0.42 0.38", "O 109 (Ga3) 2.87 0.33 -0.07", "O 154 (InZn3) 2.92 0.32 0.36", "Zn 62 (5 O, was 4 O) 2.99 -0.28 -0.36", "O 99 (In2GaZn) 3.10 0.46 0.18", "O 162 (GaZn3) 3.10 0.84 0.27", "In 16 (4 O) 3.16 0.23 -0.02", "O 152 (InGaZn) 3.26 -0.01 0.07", "O 83 (In3Zn) 3.37 -0.52 -0.25", "Zn 67 (4 O) 3.44 0.33 0.20", "Zn 54 (4 O) 3.53 0.06 -0.07", "O 102 (GaZn3) 3.79 0.87 0.36", "O 108 (Ga2Zn) 3.79 0.14 -0.08", "In 6 (6 O) 3.82 -0.17 0.06", "O 128 (InGaZn) 3.86 -0.22 -0.21", "Ga 32 (4 O) 3.93 0.56 0.42"]}, "initial-state_shifts_in_r²SCAN_of_the_cell's_95_O": {"mean_change_from_the_perfect_film_of_the_11_within_4_Å_eV": 0.13, "greatest_eV": {"here": 1.2, "at_the_same_sites_in_the_perfect_film": 0.65}, "number_over_+0.8_eV": {"here": 4, "at_the_same_sites_in_the_perfect_film": 0}}, "rough_addition_to_the_shifts_beside_the_defect_if_it_were_alone,_with_no_background_or_free_carriers,_as_a_point_charge_in_the_film's_calculated_static_permittivity_eV": 0.46, "mean_seconds_for_one_hole_on_16_vCPUs,_with_the_last_two_starting_from_r²SCAN's_orbitals": {"the start in PBEsol": 320, "r²SCAN": 516, "LAK": 602, "HSE06": 3332}, "run_times": ["r²SCAN ground state, with core levels and field gradients, in VASP, 2 runs (167 to 168 atoms): 681 to 864 s each on 16 vCPUs (AMD EPYC, Intel Xeon).", "single points with a core hole in r²SCAN, then LAK, then HSE06, in VASP, 2 runs (167 atoms): 4,134 to 5,411 s each on 16 vCPUs (AMD EPYC).", "LAK ground state, with core levels and field gradients, in VASP (167 atoms): 988 s on 16 vCPUs (AMD EPYC).", "HSE06 ground state, with core levels and field gradients, in VASP (167 atoms): 3,129 s on 16 vCPUs (AMD EPYC)."]}